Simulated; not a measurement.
{"formula": "GdNbO4", "space_group": "P2/c", "property": "lattice thermal conductivity", "of": {"temperature_K": 300}, "method": {"name": "the phonons' Boltzmann equation with three-phonon, four-phonon and isotope scattering but none by spins, and wave-like tunnelling between branches, on forces from r²SCAN", "program": "The DFT code, phono3py 4.13 and FourPhonon 1.3, with our own scripts for the force constants", "known_error": "In our test of r²SCAN near 300 K on 44 crystals that are bonded in three dimensions, it lay typically 13% above single crystals' measured values and 50% above polycrystals', and one in ten was off by a factor of 2. None of those was a metal or a magnet, or held hydrogen."}, "notes": ["The crystal is taken as perfectly ordered, and any mixing of its elements on one kind of site, as in a solid solution, would usually lower the conductivity, and greatly if their masses differ widely.", "The conductivity is a mean over directions, for the perfect lattice as it is at 0 K, whether or not that survives to this temperature.", "The force constants were fitted to the forces in 118 randomly displaced supercells, with Born charges found by perturbation theory with PBEsol, on the crystal as relaxed in that.", "The forces are those of the antiferromagnetic state that was calculated, at 0 K. Heat that the spins carry is left out, and so is their scattering of phonons. That scattering would lower the lattice's part, above all where the spins are disordered. In our test at 300 K, MnF₂, MnO and MnTe, and NiO and Fe₂O₃ with a U, came out at 0.7 to 1.4 times their measured conductivities, but Cr₂O₃ at 3.4 times.", "The strongest bonds set the cubic forces' share, which says little of a loosely held atom.", "The carriers' medians are weighted by the heat that each mode carries, and that of the free path needn't be the product of the other two. These medians follow whichever modes still carry the heat, so more scattering can raise them.", "Branches are counted from the lowest at each wavevector.", "The phonons' mesh has 729 wavevectors, and a listed mode's share of the heat is that of all its equivalent wavevectors together. The modes nearest Γ also stand for the longer waves that the mesh misses, so their shares, and those of the lowest frequencies, depend on the mesh.", "Tunnelling between branches is in the conductivity, and is left out of the shares of the heat and of the medians.", "An element's sites are numbered in the order in which the structure lists them.", "The heat capacity and the diffusivity too are the vibrations' alone.", "Wavevectors q are in the reciprocal axes of the conventional cell.", "The remaining notes are on the crystal's structure and ground state.", "In a wide-gap oxide of Ti, V, Nb, Ta, Mo or W, the gap in r²SCAN is typically 0 to 15% below the measured edge of absorption, by our tests.", "r²SCAN can choose the wrong magnetic order, or give one to a crystal that really has none."], "values": {"conductivity_W_per_m_K": 6.5, "conductivity_by_axis_W_per_m_K": {"a": 6.7, "b": 5.6, "c": 7.0}, "principal_conductivities_W_per_m_K": [5.6, 6.4, 7.4], "isotopically_pure_conductivity_W_per_m_K": 6.5, "conductivity_in_100_nm_grains_W_per_m_K": 4.5, "conductivity_by_axis_within_one_100_nm_grain_W_per_m_K": {"a": 4.4, "b": 4.0, "c": 5.0}, "frequency_below_which_heat_is_carried_in_100_nm_grains_cm-1": {"50%": 88, "90%": 347}, "percent_of_heat_by_the_lowest_three_branches_in_100_nm_grains": 63, "lattice_thermal_diffusivity_mm2_per_s": 2.6, "isochoric_heat_capacity_MJ_per_m3_K": 2.53, "heat_carriers": {"median_free_path_nm": 30, "median_speed_km_per_s": 3.0, "median_lifetime_ps": 9.5, "percent_of_heat_capacity_that_carries_half_the_heat": 1.0}, "frequency_below_which_heat_is_carried_cm-1": {"50%": 67, "90%": 262}, "percent_of_heat_by_frequency_cm-1": {"0 to 50": 35, "50 to 100": 36, "100 to 150": 12, "150 to 200": 4, "200 to 250": 2, "250 to 300": 2, "300 to 350": 2, "350 to 400": 1, "400 to 450": 1, "over 450": 4}, "percent_of_heat_by_branch": {"1": 18, "2": 30, "3": 26, "4": 3, "5": 2, "6": 3, "7 to 36": 18}, "modes_that_carry_the_most_heat": [{"branch": 3, "at": "q = (1/9, 0, 0)", "equivalent_wavevectors": 2, "frequency_cm-1": 48, "speed_km_per_s": 6.6, "lifetime_ps": 52, "percent_of_heat": 5.3}, {"branch": 3, "at": "q = (0, 0, 1/9)", "equivalent_wavevectors": 2, "frequency_cm-1": 44, "speed_km_per_s": 6.2, "lifetime_ps": 39, "percent_of_heat": 3.4}, {"branch": 2, "at": "q = (1/9, 1/9, 0)", "equivalent_wavevectors": 4, "frequency_cm-1": 33, "speed_km_per_s": 3.2, "lifetime_ps": 50, "percent_of_heat": 2.1}, {"branch": 3, "at": "q = (0, 1/9, 0)", "equivalent_wavevectors": 2, "frequency_cm-1": 36, "speed_km_per_s": 5.3, "lifetime_ps": 31, "percent_of_heat": 1.9}, {"branch": 2, "at": "q = (0, 1/9, 0)", "equivalent_wavevectors": 2, "frequency_cm-1": 23, "speed_km_per_s": 3.3, "lifetime_ps": 74, "percent_of_heat": 1.7}, {"branch": 3, "at": "q = (0, 1/9, 1/9)", "equivalent_wavevectors": 4, "frequency_cm-1": 56, "speed_km_per_s": 5.7, "lifetime_ps": 14, "percent_of_heat": 1.7}, {"branch": 3, "at": "q = (1/9, 1/9, 0)", "equivalent_wavevectors": 4, "frequency_cm-1": 58, "speed_km_per_s": 5.7, "lifetime_ps": 12, "percent_of_heat": 1.5}, {"branch": 2, "at": "q = (1/9, 0, −1/9)", "equivalent_wavevectors": 2, "frequency_cm-1": 33, "speed_km_per_s": 3.3, "lifetime_ps": 62, "percent_of_heat": 1.4}], "heat_capacity_weighted_anharmonic_linewidth_percent_of_frequency": 2.1, "cubic_forces_at_classical_thermal_displacements_percent_of_harmonic": 14, "four_phonon_percent_of_heat_carrying_phonons_scattering": 4, "tunnelling_percent_of_conductivity": 5}, "structure": {"cell": {"a": 5.154, "b": 5.495, "c": 5.363, "beta": 95.86}, "sites": [["Gd", "2e", 0, 0.2404, 0.25], ["Nb", "2f", 0.5, 0.6999, 0.25], ["O", "4g", 0.2555, 0.0836, 0.5995], ["O", "4g", 0.2668, 0.4397, 0.9811]], "relaxed_in": "r²SCAN", "starting_structure": "a calculated one from the Alexandria database"}, "ground_state": {"method": "r²SCAN", "program": "dft", "energy_above_hull_meV_per_atom": 0, "magnetic_order": "antiferromagnetic"}, "notes_on_the_results": {"notes": ["The direction of the lowest principal value lies along b.", "The conductivity would be 4% higher without four-phonon scattering, and unchanged in the relaxation-time approximation.", "Our own correction for the longest sound waves, which phono3py's mesh samples poorly, gives 13% of the conductivity.", "The grains' walls are taken to scatter every phonon. The conductivity in grains includes 0.34 W/(m K) of tunnelling, which was calculated again with the walls' scattering added to the modes' widths. The values by axis within one grain include tunnelling.", "Tunnelling isn't calculated again for the mean values without four-phonon scattering and with one isotope of each element, but is held at 0.34 W/(m K).", "By the fitted force constants, the lowest optical mode at Γ is 115 cm⁻¹, with 89% of its kinetic energy on Gd; and the lowest mode of the waves that double the cell, at q = (1/2, 0, 0), is 65 cm⁻¹, moving the atoms mostly along c, with 67% of its kinetic energy on Gd and 24% on O (14% on O1 and 11% on O2). A mode can be low because its atoms are heavy, so these shares needn't show which atom is held most loosely.", "A separate calculation of its harmonic spectrum, by frozen waves, found no imaginary mode at its own wavevectors."]}, "run_times": {"this_property": ["Drawing of randomly displaced supercells: 1 s on 4 vCPUs (AMD EPYC).", "r²SCAN single point, 96 runs (spin-polarised): from 9 s (48 atoms, 6 k-points) to 45 s (60 atoms, 9 k-points) on 16 vCPUs (AMD EPYC), summing to 36 min.", "r²SCAN single point, 26 runs (spin-polarised): from 29 s (36 atoms, 6 k-points) to 58 s (36 atoms, 2×2×2 k-mesh) on 4 vCPUs (AMD EPYC), summing to 18 min.", "PBEsol single point, 2 runs (12 atoms, spin-polarised): 27 s (72 k-points) and 53 s (280 k-points) on 4 vCPUs (AMD EPYC).", "PBEsol relaxation (12 atoms, 72 k-points, spin-polarised, 7 steps): 14 s on 16 vCPUs (AMD EPYC).", "PBEsol single point with band energies, 3 runs (12 atoms, 280 k-points, spin-polarised): from 18 s (bands at 29 k-points) to 29 s (bands at 148 k-points) on 16 vCPUs (AMD EPYC), summing to 65 s.", "PBEsol DFPT permittivity and Born charges with their ground state (12 atoms, 72 k-points, 288-point k-mesh for the field's response in a reduced basis, 8×8×8 k-mesh for the sum of the electric susceptibility, spin-polarised): 1.8 min on 16 vCPUs (AMD EPYC).", "phono3py and FourPhonon, phonon Boltzmann transport with three-phonon scattering and randomly sampled four-phonon processes, after a fit of force constants to given forces (12 atoms, 729 three-phonon q-points): 5.2 min on 16 vCPUs (AMD EPYC).", "Together these used 13 vCPU-hours."]}}